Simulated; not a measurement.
{"material": "Ti₃Ga on AlGaSb₂(001)", "family": "metallic compounds on III–V and II–VI semiconductors", "design": {"semiconductor": "AlGaSb2", "face": "(001)", "contact": "Ti3Ga"}, "name": "Ti₃Ga on AlGaSb₂(001)", "semiconductor": "AlGaSb2", "semiconductor_face": "(001)", "contact": "Ti3Ga", "contact_structure": "relaxed from COD 1523233", "contact_space_group": "P6_3/mmc", "spin": "none, so any magnetic order is left out", "terminating_element": null, "segregated_element": null, "method": "Periodic cells of alternating semiconductor and contact, each with two interfaces and its own orientation of the contact, which takes the strain. The learned potential PET-MAD chose each cell's endings and arrangement. Our DFT code then relaxed all but the semiconductor's middle in r²SCAN (PAW, 480 eV). A barrier joins r²SCAN's Fermi level to the bulk's HSE06 band edges through the electrostatic potential in that middle, with spin–orbit coupling in the valence edge. It and the interface energy are means of the cell's two interfaces. The interface energy is against the bulk semiconductor and the strained contact, whose strain energy is the learned potential's, at the chemical potentials given, which are in the middle of any range that is left free, and against the pure element for any added atoms. That with no reservoir has each cell at the potentials that favour it least, of those that the two crystals allow with the difference between the two mixed elements held as given. A relaxation has settled once its forces are under 0.12 eV/Å and the next step promises under 0.03 eV, or once they are under 0.35 eV/Å and two steps have gained under 0.03 eV.", "check_against_measurements": {"summary": "This method failed its comparison with measurements on such contacts. Against 47 published barriers of cleanly laid contacts on III–V crystals, nearly all pure metals and two on an antimony-covered face, it was 0.30 eV off (root mean square), and 0.19 eV too low on average. The difference between two contacts on one crystal was 0.22 eV off, which is worse than the 0.17 eV of predicting none, though the difference between two semiconductors under one metal did beat that. These compounds, the ordered alloys and interface energies are unchecked. So these values are this method's, and aren't known to be a real contact's.", "properties": {}}, "notes": ["with one cell, the barrier is that of the arrangement found, and another search could give a different one", "every interface is clean and at 0 K; the search lets the outer 3 to 4 Å of each crystal mix, which for a reactive metal can take up most or all of the contact, as that may be only 11 Å thick", "the search is short and can miss the lowest arrangement, and the barriers have no image lowering or band bending", "the k-mesh is shifted to leave out the zone's centre, so states at a band's very edge aren't sampled; a negative barrier means that the Fermi level lies in the band, and its size is rough", "VASP supplied the band edges' small steps from the k-mesh to the true extrema, and the spin–orbit shift", "the two mixed elements' chemical potentials differ as the energies of formation of AlSb and GaSb do, or as nearly as the contact allows", "AlGaSb₂ is an ordered crystal, which stands for the alloy with equal parts", "a parent compound's calculated gap is 0.2 to 0.4 eV too narrow, so this crystal's is probably narrower than the real alloy's"], "caution": "Some of these results are doubtful; see the notes after them.", "electron_barrier_eV": 0.6, "hole_barrier_eV": 0.25, "hse06_band_gap_eV": 0.85, "interface_energy_J_per_m2": 0.58, "interface_energy_with_no_reservoir_J_per_m2": 0.77, "values_are": "means over the cells", "cells_without_a_result": 0, "barrier_standard_error_eV": 0.14, "barrier_standard_error_is": "from the 0.14 eV by which such a contact's cells usually scatter", "chemical_potentials_against_the_elements_eV": {"Al": -0.3, "Ga": -0.23, "Sb": -0.23, "Ti": -0.4}, "cells": [{"contact_face": "(11-20)", "contact_strains_percent": [5.5, -1.0], "area_angstrom2": 95.0, "formula": "Al20Ga36Sb46Ti59", "electron_barrier_eV": 0.6, "hole_barrier_eV": 0.25, "interface_energy_J_per_m2": 0.58, "rough_electron_barriers_at_the_semiconductors_upper_and_lower_faces_from_the_field_in_its_middle_eV": [0.72, 0.48], "k_mesh": [4, 4, 1], "largest_force_eV_per_angstrom": 0.091, "relaxation_settled": true, "thickest_mixed_layer_angstrom": 1.5, "contact_atoms": 75, "contact_atoms_over_3.6_angstrom_from_the_semiconductors": 42, "structure_from_the_learned_potential": {"lattice_angstrom": [[4.358, 8.716, 0.0], [-8.716, 4.358, 0.0], [-3.157, 4.741, 39.004]], "species": ["Ti", "Ti", "Ti", "Ti", "Ti", "Ti", "Ti", "Ti", "Ga", "Ga", "Ga", "Ti", "Ti", "Ti", "Ga", "Ti", "Ti", "Ti", "Ti", "Ti", "Ti", "Ti", "Ti", "Ti", "Al", "Al", "Sb", "Ti", "Sb", "Sb", "Sb", "Sb", "Ti", "Al", "Al", "Al", "Sb", "Sb", "Sb", "Sb", "Sb", "Ga", "Ga", "Ga", "Ga", "Ga", "Sb", "Sb", "Sb", "Sb", "Sb", "Al", "Al", "Al", "Al", "Al", "Sb", "Sb", "Sb", "Sb", "Sb", "Ga", "Ga", "Ga", "Ga", "Ga", "Sb", "Sb", "Sb", "Sb", "Sb", "Al", "Al", "Al", "Al", "Al", "Sb", "Sb", "Sb", "Sb", "Sb", "Ga", "Ga", "Ga", "Ga", "Ga", "Sb", "Sb", "Sb", "Sb", "Sb", "Al", "Al", "Al", "Al", "Al", "Sb", "Sb", "Sb", "Sb", "Sb", "Ga", "Ga", "Ga", "Ga", "Ti", "Sb", "Sb", "Ga", "Sb", "Sb", "Sb", "Sb", "Ti", "Ti", "Ti", "Ti", "Ti", "Ti", "Ti", "Ti", "Ti", "Ti", "Ga", "Ga", "Ti", "Ga", "Ti", "Ga", "Ti", "Ti", "Ti", "Ti", "Ti", "Ti", "Ti", "Ti", "Ti", "Ti", "Ti", "Ti", "Ga", "Ga", "Ga", "Ga", "Ti", "Ti", "Ti", "Ti", "Ti", "Ti", "Ti", "Ti", "Ti", "Ti", "Ti", "Ti", "Ga", "Ga", "Ga", "Ga"], "cartesian_positions_angstrom": [[-6.418, 7.254, -16.586], [-4.276, 11.595, -16.543], [1.871, 5.825, -16.516], [-0.309, 1.496, -16.442], [-4.702, 3.648, -16.486], [0.151, 9.441, -16.427], [-2.106, 5.116, -16.411], [-2.476, 8.0, -16.388], [-2.106, 10.498, -15.146], [-4.334, 6.193, -15.14], [-2.493, 2.635, -15.092], [0.015, 4.048, -15.081], [-4.635, 9.136, -15.069], [-7.067, 4.687, -15.066], [-0.24, 6.927, -15.02], [2.535, 8.272, -15.035], [-4.914, 3.668, -13.818], [-6.606, 7.244, -13.839], [0.397, 9.371, -13.768], [1.974, 5.806, -13.618], [-2.182, 5.226, -13.567], [-2.322, 8.0, -13.503], [-0.631, 1.706, -13.342], [-3.758, 11.314, -13.13], [-4.44, 6.005, -12.435], [-2.961, 2.939, -12.317], [-4.697, 8.806, -12.259], [-0.071, 7.05, -12.195], [0.043, 4.197, -12.202], [-6.989, 4.883, -12.148], [2.482, 8.228, -12.124], [-1.299, 10.24, -11.841], [-6.603, 7.294, -10.96], [-2.335, 6.57, -10.95], [2.184, 5.914, -10.503], [-1.788, 1.671, -10.428], [0.123, 10.837, -9.311], [-4.436, 6.538, -9.291], [-0.138, 6.587, -9.244], [-4.194, 10.921, -9.34], [0.314, 2.151, -9.002], [-4.364, 4.365, -7.742], [-4.336, 8.782, -7.756], [0.005, -0.124, -7.664], [-0.027, 4.386, -7.669], [-0.014, 8.732, -7.679], [-6.537, 4.358, -6.152], [2.179, 4.358, -6.152], [2.179, 8.716, -6.152], [-2.179, 4.358, -6.152], [-2.179, 8.716, -6.152], [-2.179, 10.896, -4.608], [-6.537, 6.537, -4.608], [2.179, 6.537, -4.608], [-2.179, 2.179, -4.608], [-2.179, 6.537, -4.608], [-4.358, 2.179, -3.064], [-4.358, 6.537, -3.064], [-4.358, 10.896, -3.064], [0.0, 2.179, -3.064], [0.0, 6.537, -3.064], [-4.358, 4.358, -1.532], [-4.358, 8.716, -1.532], [0.0, 0.0, -1.532], [0.0, 4.358, -1.532], [0.0, 8.716, -1.532], [-6.537, 4.358, 0.0], [2.179, 4.358, 0.0], [2.179, 8.716, 0.0], [-2.179, 4.358, 0.0], [-2.179, 8.716, 0.0], [-2.179, 10.896, 1.544], [-6.537, 6.537, 1.544], [2.179, 6.537, 1.544], [-2.179, 2.179, 1.544], [-2.179, 6.537, 1.544], [-4.358, 2.179, 3.088], [-4.358, 6.537, 3.088], [-4.358, 10.896, 3.088], [0.0, 2.179, 3.088], [0.0, 6.537, 3.088], [-4.358, 4.358, 4.62], [-4.358, 8.716, 4.62], [0.0, 0.0, 4.62], [0.0, 4.358, 4.62], [0.0, 8.716, 4.62], [-6.537, 4.358, 6.152], [2.179, 4.358, 6.152], [2.179, 8.716, 6.152], [-2.179, 4.358, 6.152], [-2.179, 8.716, 6.152], [-2.163, 10.88, 7.71], [-6.504, 6.55, 7.668], [2.221, 6.558, 7.643], [-2.261, 2.183, 7.768], [-2.265, 6.512, 7.694], [0.006, 6.465, 9.088], [-4.363, 10.98, 9.207], [0.028, 2.208, 9.179], [-4.404, 6.258, 9.325], [-4.446, 2.417, 9.444], [-7.295, 4.468, 10.256], [-0.166, 8.632, 10.542], [-4.51, 8.638, 10.505], [0.213, 4.38, 10.81], [-4.964, 4.321, 11.733], [-2.185, 5.071, 11.991], [-2.402, 8.531, 12.175], [0.67, 10.05, 12.421], [-5.87, 7.13, 12.549], [1.699, 6.367, 12.546], [-3.261, 11.76, 12.694], [-1.003, 1.947, 12.663], [-4.741, 9.529, 13.605], [0.419, 4.13, 13.56], [-0.518, 7.462, 13.828], [-3.53, 6.382, 14.002], [3.027, 8.29, 14.007], [-7.421, 5.44, 14.051], [-3.077, 3.366, 14.067], [-1.283, 10.515, 14.138], [-5.73, 7.434, 15.429], [1.468, 6.347, 15.393], [-5.254, 4.42, 15.44], [0.935, 9.426, 15.45], [-3.496, 11.622, 15.514], [-1.26, 5.122, 15.477], [-0.859, 2.178, 15.5], [-3.051, 8.734, 15.549], [-0.826, 7.616, 16.655], [-3.472, 6.214, 16.78], [-3.059, 3.277, 16.79], [-1.265, 10.573, 16.843], [3.059, 8.385, 16.909], [0.9, 4.019, 16.88], [-7.366, 5.453, 16.936], [-5.236, 9.814, 16.925], [-5.242, 4.391, 18.315], [-3.064, 8.733, 18.311], [0.915, 9.469, 18.287], [-1.271, 5.117, 18.279], [-0.894, 2.203, 18.28], [1.261, 6.565, 18.228], [-3.435, 11.65, 18.307], [-5.604, 7.295, 18.268], [-7.402, 5.469, 19.692], [-5.247, 9.831, 19.668], [3.073, 8.384, 19.665], [0.886, 4.038, 19.643], [-3.074, 3.282, 19.702], [-0.896, 7.656, 19.678], [-1.288, 10.575, 19.752], [-3.467, 6.218, 19.751], [-0.921, 2.194, 21.076], [1.275, 6.576, 21.047], [-3.445, 11.649, 21.13], [-5.604, 7.316, 21.109], [-5.246, 4.402, 21.141], [-3.092, 8.753, 21.117], [0.924, 9.459, 21.111], [-1.283, 5.113, 21.104]]}, "structure_relaxed_in_r2scan": {"lattice_angstrom": [[4.358, 8.716, 0.0], [-8.716, 4.358, 0.0], [-3.187, 4.735, 38.992]], "species": ["Ti", "Ti", "Ti", "Ti", "Ti", "Ti", "Ti", "Ti", "Ga", "Ga", "Ga", "Ti", "Ti", "Ti", "Ga", "Ti", "Ti", "Ti", "Ti", "Ti", "Ti", "Ti", "Ti", "Ti", "Al", "Al", "Sb", "Ti", "Sb", "Sb", "Sb", "Sb", "Ti", "Al", "Al", "Al", "Sb", "Sb", "Sb", "Sb", "Sb", "Ga", "Ga", "Ga", "Ga", "Ga", "Sb", "Sb", "Sb", "Sb", "Sb", "Al", "Al", "Al", "Al", "Al", "Sb", "Sb", "Sb", "Sb", "Sb", "Ga", "Ga", "Ga", "Ga", "Ga", "Sb", "Sb", "Sb", "Sb", "Sb", "Al", "Al", "Al", "Al", "Al", "Sb", "Sb", "Sb", "Sb", "Sb", "Ga", "Ga", "Ga", "Ga", "Ga", "Sb", "Sb", "Sb", "Sb", "Sb", "Al", "Al", "Al", "Al", "Al", "Sb", "Sb", "Sb", "Sb", "Sb", "Ga", "Ga", "Ga", "Ga", "Ti", "Sb", "Sb", "Ga", "Sb", "Sb", "Sb", "Sb", "Ti", "Ti", "Ti", "Ti", "Ti", "Ti", "Ti", "Ti", "Ti", "Ti", "Ga", "Ga", "Ti", "Ga", "Ti", "Ga", "Ti", "Ti", "Ti", "Ti", "Ti", "Ti", "Ti", "Ti", "Ti", "Ti", "Ti", "Ti", "Ga", "Ga", "Ga", "Ga", "Ti", "Ti", "Ti", "Ti", "Ti", "Ti", "Ti", "Ti", "Ti", "Ti", "Ti", "Ti", "Ga", "Ga", "Ga", "Ga"], "cartesian_positions_angstrom": [[-6.385, 7.248, -16.599], [-4.267, 11.603, -16.549], [1.886, 5.811, -16.525], [-0.29, 1.534, -16.452], [-4.72, 3.685, -16.454], [0.174, 9.46, -16.429], [-2.075, 5.128, -16.42], [-2.459, 8.024, -16.348], [-2.088, 10.502, -15.117], [-4.318, 6.223, -15.118], [-2.484, 2.662, -15.068], [0.031, 4.058, -15.085], [-4.635, 9.157, -15.062], [-7.081, 4.692, -15.051], [-0.207, 6.948, -15.024], [2.566, 8.286, -15.031], [-4.94, 3.69, -13.797], [-6.57, 7.235, -13.822], [0.4, 9.401, -13.79], [1.973, 5.823, -13.608], [-2.08, 5.3, -13.605], [-2.302, 8.067, -13.494], [-0.623, 1.732, -13.306], [-3.772, 11.322, -13.126], [-4.429, 6.017, -12.426], [-2.915, 3.037, -12.327], [-4.698, 8.8, -12.246], [-0.073, 7.1, -12.219], [0.085, 4.225, -12.178], [-6.98, 4.876, -12.165], [2.492, 8.252, -12.135], [-1.304, 10.249, -11.85], [-6.6, 7.274, -10.951], [-2.312, 6.57, -10.951], [2.123, 5.949, -10.592], [-1.88, 1.678, -10.428], [0.074, 10.815, -9.272], [-4.438, 6.516, -9.293], [-0.141, 6.569, -9.234], [-4.267, 10.903, -9.369], [0.27, 2.124, -9.032], [-4.364, 4.358, -7.727], [-4.338, 8.788, -7.744], [0.008, -0.127, -7.66], [-0.032, 4.353, -7.661], [-0.01, 8.709, -7.66], [-6.537, 4.358, -6.152], [2.179, 4.358, -6.152], [2.179, 8.716, -6.152], [-2.179, 4.358, -6.152], [-2.179, 8.716, -6.152], [-2.179, 10.896, -4.608], [-6.537, 6.537, -4.608], [2.179, 6.537, -4.608], [-2.179, 2.179, -4.608], [-2.179, 6.537, -4.608], [-4.358, 2.179, -3.064], [-4.358, 6.537, -3.064], [-4.358, 10.896, -3.064], [0.0, 2.179, -3.064], [0.0, 6.537, -3.064], [-4.358, 4.358, -1.532], [-4.358, 8.716, -1.532], [0.0, 0.0, -1.532], [0.0, 4.358, -1.532], [0.0, 8.716, -1.532], [-6.537, 4.358, 0.0], [2.179, 4.358, 0.0], [2.179, 8.716, 0.0], [-2.179, 4.358, 0.0], [-2.179, 8.716, 0.0], [-2.179, 10.896, 1.544], [-6.537, 6.537, 1.544], [2.179, 6.537, 1.544], [-2.179, 2.179, 1.544], [-2.179, 6.537, 1.544], [-4.358, 2.179, 3.088], [-4.358, 6.537, 3.088], [-4.358, 10.896, 3.088], [0.0, 2.179, 3.088], [0.0, 6.537, 3.088], [-4.358, 4.358, 4.62], [-4.358, 8.716, 4.62], [0.0, 0.0, 4.62], [0.0, 4.358, 4.62], [0.0, 8.716, 4.62], [-6.537, 4.358, 6.152], [2.179, 4.358, 6.152], [2.179, 8.716, 6.152], [-2.179, 4.358, 6.152], [-2.179, 8.716, 6.152], [-2.157, 10.878, 7.701], [-6.506, 6.554, 7.661], [2.207, 6.561, 7.65], [-2.29, 2.181, 7.776], [-2.261, 6.518, 7.708], [0.006, 6.494, 9.132], [-4.356, 11.011, 9.205], [0.024, 2.196, 9.173], [-4.417, 6.275, 9.341], [-4.477, 2.412, 9.451], [-7.31, 4.479, 10.274], [-0.13, 8.665, 10.643], [-4.516, 8.683, 10.517], [0.247, 4.366, 10.802], [-5.011, 4.36, 11.731], [-2.199, 5.056, 12.014], [-2.443, 8.497, 12.25], [0.736, 9.966, 12.58], [-5.906, 7.086, 12.542], [1.724, 6.344, 12.504], [-3.244, 11.724, 12.688], [-0.95, 1.904, 12.636], [-4.762, 9.507, 13.584], [0.395, 4.116, 13.522], [-0.476, 7.508, 13.781], [-3.578, 6.32, 14.027], [3.073, 8.25, 14.027], [-7.406, 5.396, 14.126], [-3.036, 3.344, 14.102], [-1.269, 10.569, 14.167], [-5.751, 7.431, 15.422], [1.467, 6.352, 15.369], [-5.244, 4.41, 15.452], [0.961, 9.415, 15.436], [-3.45, 11.591, 15.547], [-1.236, 5.125, 15.46], [-0.863, 2.189, 15.51], [-3.042, 8.728, 15.519], [-0.82, 7.608, 16.636], [-3.48, 6.22, 16.772], [-3.023, 3.267, 16.788], [-1.271, 10.585, 16.877], [3.078, 8.395, 16.923], [0.908, 3.995, 16.909], [-7.356, 5.439, 16.97], [-5.231, 9.819, 16.913], [-5.243, 4.403, 18.33], [-3.074, 8.738, 18.282], [0.939, 9.458, 18.293], [-1.248, 5.122, 18.268], [-0.892, 2.207, 18.284], [1.269, 6.559, 18.22], [-3.435, 11.643, 18.309], [-5.6, 7.297, 18.264], [-7.406, 5.48, 19.68], [-5.239, 9.822, 19.647], [3.086, 8.376, 19.664], [0.898, 4.04, 19.659], [-3.074, 3.285, 19.693], [-0.892, 7.658, 19.668], [-1.288, 10.585, 19.756], [-3.463, 6.227, 19.743], [-0.938, 2.206, 21.091], [1.276, 6.578, 21.035], [-3.447, 11.66, 21.11], [-5.604, 7.324, 21.094], [-5.249, 4.404, 21.132], [-3.095, 8.754, 21.104], [0.918, 9.458, 21.111], [-1.295, 5.118, 21.091]]}}], "notes_on_the_results": {"notes": ["the search could add or remove atoms at the chemical potentials given, as if from a reservoir, and the interface energy includes what that gained; had the two crystals been their only source, with pure elements left over or the alloy's proportions shifted, the same cells would give 0.77 J/m², or less if those elements reacted in turn", "along (001) this ordered alloy is a stack of pure planes, and the search tried only three of each face's four endings, so which parent compound's layer meets the contact, and a surplus of up to a plane, may come from that limit or from only a slight preference"]}, "run_times": ["structure search with the learned potential PET-MAD (161 atoms): 884 s on 16 vCPUs (AMD EPYC).", "r²SCAN relaxation in our DFT code (161 atoms): 165 s on 16 vCPUs (AMD EPYC).", "r²SCAN single point in our DFT code (161 atoms): 374 s on 60 vCPUs (AMD EPYC)."]}